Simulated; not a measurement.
{"formula": "NbCoAu", "space_group": "Cmcm", "property": "electric field gradients and quadrupole couplings", "method": {"name": "r²SCAN", "program": "dft", "known_error": "These runs use the DFT code's usual PAW data, as the ground state did."}, "notes": ["The gradients are for atoms at rest. Vzz is the tensor's principal value of largest size. A coupling is the size of eQVzz/h, for the isotope's tabulated quadrupole moment Q (Stone, IAEA, INDC(NDS)-0833, 2021).", "Spin–orbit coupling is left out, which can move the gradients at and beside Au. In our tests it moved some heavy elements' by next to nothing, and Bi's in Bi₂Se₃ by over half.", "The gradients are those of the magnetic state, whose order, uneven filling of the orbitals or slight distortion can give a site a gradient or an asymmetry that the structure's symmetry forbids. Where it makes a site's atoms differ, the largest is given. An NQR line leaves out the hyperfine field of that order, which would split it.", "The remaining notes are on the crystal's structure and ground state.", "r²SCAN puts the magnetic metals Cr, Fe and Co too low in energy beside many of their compounds, so one that has been made can seem unstable, most of all where that element is among its competing phases.", "A non-collinear magnetic order, of which none was calculated, may be lower.", "r²SCAN can give a metal moments that are too large, or that the real one lacks, and can choose the wrong order."], "caution": "Some of these results are doubtful; see the notes after them.", "structure": {"cell": {"a": 3.044, "b": 15.667, "c": 3.87}, "sites": [["Nb", "4c", 0, 0.0967, 0.25], ["Co", "4c", 0, 0.4583, 0.25], ["Au", "4c", 0, 0.2953, 0.25]], "relaxed_in": "r²SCAN", "starting_structure": "a calculated one from the Alexandria database"}, "values": {"sites": {"Nb": {"Vzz_1e21_V_per_m2": 2.44, "asymmetry": 0.11, "isotope": "93Nb", "quadrupole_coupling_size_MHz": 18.9, "highest_NQR_line_MHz": 3.15}, "Co": {"Vzz_1e21_V_per_m2": 2.92, "asymmetry": 0.44, "isotope": "59Co", "quadrupole_coupling_size_MHz": 29.6, "highest_NQR_line_MHz": 6.22}, "Au": {"Vzz_1e21_V_per_m2": -12.9, "asymmetry": 0.05, "Vzz_axis": "along b (towards a neighbouring Co)", "isotope": "197Au", "quadrupole_coupling_size_MHz": 171, "highest_NQR_line_MHz": 85.4}}}, "ground_state": {"method": "r²SCAN", "program": "dft", "energy_above_hull_meV_per_atom": 53, "magnetic_order": "antiferromagnetic"}, "notes_on_the_results": {"notes": ["By Löwdin's projections in the DFT code, Au's d orbitals hold 9.63 electrons, and dxy + dx²−y² − (dxz + dyz)/2 − dz² is +0.04, with z along the axis of Vzz. These counts move charge from anions to cations, so they compare only between sites with like neighbours, and to about 0.03 electron. A positive imbalance makes Vzz more positive, but uneven p orbitals, which aren't counted, often outweigh it.", "The gradient at Au is less sure than the known error says. Those of linear gold(I) were 11 to 38% too small, and those of square-planar gold(III) up to 1.9 mm/s off, most of all where the measured one is near zero.", "At Nb and Co, a coarser mesh of k-points may change the gradient by up to a quarter, or by 0.04 × 10²¹ V/m² where it is small.", "The remaining notes are on the crystal's structure and ground state.", "In its magnetic order, a distortion strains the crystal by up to 1.0% and shifts atoms by up to 0.04 Å, which is averaged out in the structure that is given."]}, "run_times": {"this_property": ["r²SCAN single point with electric field gradients (12 atoms, 1,080 k-points, spin-polarised): 60 s on 16 vCPUs (Intel Xeon).", "r²SCAN single point with electric field gradients on a coarser k-mesh as a check (12 atoms, 576 k-points, spin-polarised): 2.2 min on 16 vCPUs (Intel Xeon).", "r²SCAN single point (12 atoms, 576 k-points, spin-polarised): 71 s on 16 vCPUs (AMD EPYC).", "Together these used 70 vCPU-minutes."]}}